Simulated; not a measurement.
{"fragment": "SiCl4", "formula": "SiCl4", "covered_by": "O*, 12 in the cell, or 12.3 a nm²", "face": "CsCl-type RuSi(110)", "about": "Part of a network of reactions for the thermal atomic layer deposition of RuSi on itself. The slab was cut from the crystal at rev-vdW-DF2's lattice (a = 2.931 Å), and is 6.3 Å thick, with its lowest 50% of atoms held and Ru and Si outermost. In rev-vdW-DF2 it had the lowest surface energy of 8 endings of 5 low-index faces that aren't polar, each in its smallest cell, at chemical potentials midway between those of the film's equilibria with its two neighbouring solids. In rev-vdW-DF2's tests of this slab with Cl, CO and an adatom, a finer k-mesh than the energies' moved an energy of adsorption by up to 0.03 eV (1.5%), a wider cell (where the site was the same) by 0.02 eV (1.1%), and more held layers by 0.04 eV (2.2%), where the percentages are of those energies' mean size. The film is taken to be this form of the crystal, though it may grow in another, or be amorphous.", "method": "Plane-wave PAW DFT in our DFT code. rev-vdW-DF2 made the structures and vibrations, from starts that learned potentials proposed, and r²SCAN+rVV10, optB88-vdW and RPBE are single points on those structures. optB88-vdW is close kin to rev-vdW-DF2, so their agreement shows little. RPBE has no dispersion, so it binds large fragments too weakly, to the slab and to each other. A star marks what is adsorbed. Energies are electronic, with no zero-point energy unless they say so. PET-MAD ran with D3 dispersion. The slab is Ru32Si32, with its lowest 32 atoms held, in a cell of 0.97 nm² by 27.5 Å, with a dipole correction. Its k-mesh is 2×2 shifted for structures and 3×3 for energies, which are extrapolated from a Gaussian smearing of 0.2 eV. Each energy had a search for lower electronic states. rev-vdW-DF2's also tested for a magnet, and the other methods have spin only where it found one. In a bond or a structure the slab's atoms are marked (s) and the layer's (l), and z is from the slab's highest atom under the layer alone. Atoms count as bonded within 1.22 times the sum of their covalent radii plus 0.1 Å, and hollows of different stacking aren't told apart. Wavenumbers are with the slab held still, so by the reduced mass the stretch of a bond to one of its atoms is too low, by up to about half where that atom is much the lighter. The layer is held still too, so the stretch of a heavy atom's bond to one of its light atoms can be several times too low. The layer's copies are spectators, and whatever the equation names is added to them. Every structure has that same count, which stay whole on the slab but are arranged anew, and its energy is taken against the layer alone, as its own search arranged it, which needn't be the lowest way. What is added can squeeze the spectators into the rest of a small cell, which can cost more than on a wide face at this coverage. Only a metal atom that is added, bare or in a complex, may bond to spectators, and not if one of its ligands is their like. Any other bond to one counts as another species, and so as another step. Whether such a layer would form, or last at a process's temperature, isn't tested here.", "the_layer_alone_in_rev-vdW-DF2": {"copies_by_their_bonds": {"O to 2 Si": 6, "O to 2 Ru and 1 Si": 4, "O to 1 Ru and 2 Si": 2}, "it_rebuilds_the_face": "It moves atoms of the slab by up to about 1.5 Å."}, "known_errors": ["Against 9 binding energies of H, O and small molecules on Ru, Rh and Ir, derived from measurements, the mean absolute error was 0.33 eV (29% of the mean size) in rev-vdW-DF2, 0.49 (43%) in r²SCAN+rVV10, 0.33 (29%) in optB88-vdW and 0.29 (25%) in RPBE. In rev-vdW-DF2, all of them were too strong. RPBE's error is mostly that of NH₃ and two alkanes, which it binds too weakly or not at all. In rev-vdW-DF2, 7 differences between them of over 0.2 eV (0.61 on average) were 25% off, and 100% had the right sign. So rev-vdW-DF2 missed our pass mark (0.2 eV and 25%, with differences under 50% off and 85% right in sign). Trends between faces are barely tested. No measured case had a halogen, a precursor or a large ligand, or was on Mo or a compound.", "That check is of clean faces. Among spectators only two values were checked, water's binding among O on Ru and CO's barrier to burning among O on Rh (with 0.44 of a layer, against the measured 0.5), and the mean absolute error was 0.18 eV (20% of the mean size) in rev-vdW-DF2, 0.33 (37%) in r²SCAN+rVV10, 0.18 (21%) in optB88-vdW and 0.27 (30%) in RPBE. These are too few for a pass.", "A lower arrangement may exist. A fragment that is no step's reactant has seldom had such a start.", "Of 161 random states and tops on covered faces, a search twice as long from another seed found one lower by over 0.1 eV for 29 (18%), by 1.12 eV at most, and only a higher one for 25. It found one for 1 of the 2 that had none.", "In 14 random cases with no spin in the narrower cells, VASP's r²SCAN+rVV10 gave the saddles' heights over their two ends within 0.008 eV of this program's on average (1.0% of their mean size), and 0.04 eV at worst."], "search": "The learned potential PET-MAD relaxed 112 starts, and then 64 changes to the lowest. The starts brought the free molecule down onto the layer or into a hole in it, or took its poses from the clean face, so a lower form may lie behind a barrier. Some were set aside, as it bonded to a spectator (8 starts). Another learned potential relaxed the lowest again. DFT relaxed 7 of the proposed structures. The given state is from one that was taken from the path of a step.", "reaction": "SiCl4(g) → SiCl4*", "its_energy_eV": {"covered": {"rev-vdW-DF2": -0.46, "r²SCAN+rVV10": -0.54, "optB88-vdW": -0.61, "RPBE": 0.3, "range": "0.91 eV, 191% of their mean size (0.15 eV without RPBE)", "signs": "differ, but only by RPBE's"}, "clean": {"rev-vdW-DF2": -0.42, "r²SCAN+rVV10": -0.52, "optB88-vdW": -0.51, "RPBE": 0.4}}, "rise_from_the_clean_face_eV": {"rev-vdW-DF2": -0.04, "r²SCAN+rVV10": -0.01, "optB88-vdW": -0.11, "RPBE": -0.1, "range": "0.10 eV, of values near zero (0.10 eV without RPBE)", "signs": "too near zero to tell"}, "in_rev-vdW-DF2": {"bonded": "it lies clear of the slab", "bonded_on_the_clean_face": "no bond to the slab", "bonds_to_the_slab_Å": "none, and the nearest contact is 3.77 Å", "own_bonds_Å": {"Cl1–Si2": 2.04, "Si2–Cl3": 2.04, "Si2–Cl4": 2.03, "Si2–Cl5": 2.04}, "bader_charge_e": 0.01, "bader_charges_e": {"Cl1": -0.72, "Si2": 2.87, "Cl3": -0.72, "Cl4": -0.71, "Cl5": -0.71}, "work_function_eV": {"the_layer_alone": 5.54, "with_it": 5.49}, "wavenumbers_cm-1": "13 22 33 36 40 50 141 143 207 207 210 394 577 584 592", "to_the_nearest_spectators_Å": ["Cl4–O(l) 3.25", "Cl1–O(l) 3.42", "Cl5–O(l) 3.44"], "structure_Å": "Cl1 0.00 0.00 2.51; Si2 1.46 1.04 3.48; Cl3 1.20 0.81 5.49; Cl4 3.30 0.33 2.95; Cl5 1.34 3.02 3.02; O(l) 5.29 -1.46 1.12; O(l) -2.76 0.55 0.57; O(l) -1.04 3.04 0.53"}, "doubts": ["Some of these results are doubtful; see the notes after them."], "notes_on_the_results": {"doubts": ["SiCl4*, with the layer, moves an atom of the slab by about 1.89 Å, so it doesn't simply lie on the face as that was cut.", "In rev-vdW-DF2 1 of 7 starts of SiCl4* didn't stay as they were. The lowest of those moved an atom of the surface by 2.4 Å, 0.18 eV below the given state, which may be short-lived."]}, "run_times": ["a search for a fragment's layers with the learned potential PET-MAD (84 atoms): 2,364 s on 16 vCPUs (AMD EPYC).", "anneals by molecular dynamics, and relaxations with a learned potential, and not DFT (76 atoms): 105 s on one shared H100.", "relaxations with a learned potential, and not DFT, 2 runs (76 to 81 atoms): 2 to 3 s each on one shared H100.", "rev-vdW-DF2 relaxation of a slab in our DFT code, 11 runs (76 to 81 atoms): 87 to 390 s each on 16 vCPUs (AMD EPYC, Intel Xeon).", "rev-vdW-DF2 single point on a slab in our DFT code, with a search for lower electronic states, 6 runs (76 to 81 atoms): 17 to 936 s each on 16 vCPUs (AMD EPYC, Intel Xeon).", "a search for a fragment's poses with the learned potential PET-MAD (69 atoms): 514 s on 16 vCPUs (AMD EPYC).", "a search for a fragment's poses among spectators with the learned potential PET-MAD (81 atoms): 496 s on 16 vCPUs (AMD EPYC).", "r²SCAN+rVV10 single point on a slab in our DFT code, with a search for lower electronic states, 3 runs (76 to 81 atoms): 123 to 526 s each on 16 vCPUs (AMD EPYC, Intel Xeon).", "optB88-vdW single point on a slab in our DFT code, with a search for lower electronic states, 3 runs (76 to 81 atoms): 35 to 134 s each on 16 vCPUs (AMD EPYC, Intel Xeon).", "RPBE single point on a slab in our DFT code, with a search for lower electronic states, 3 runs (76 to 81 atoms): 57 to 78 s each on 16 vCPUs (Intel Xeon).", "rev-vdW-DF2 force constants of an adsorbate by finite differences in our DFT code (81 atoms): 462 s on 16 vCPUs (Intel Xeon)."]}